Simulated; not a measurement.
{"material": "amorphous Al₂O₃", "defect": "Ce in place of Al", "method": "These results are calculated by density functional theory, in the hybrid HSE06 unless a key names another functional. The film is modelled by 6 periodic cells, with no surface, which were chosen from 8 for a low energy and a wide gap. First the learned potential PET-MAD-S 1.6 quenched them from the melt at about 60 K/ps, with springs to keep hot anions from pairing. r²SCAN then aged each by keeping whichever of over 100 local disturbances lowered it, and r²SCAN+rVV10 relaxed it to zero stress. Plain r²SCAN then relaxed its atoms once more. Each site is a random Al atom of a cell. The film only relaxes about the defect, and isn't melted or annealed with it, so an impurity that was there during growth may be bonded otherwise. Our plane-wave PAW DFT code relaxed each charge at fixed volume and spin, first in r²SCAN (500 eV) from distorted starts and from the neighbouring charges' structures, and then in HSE06 (450 eV) from the best of those, at the k-point (¼, ¼, ¼), with Γ too for the band edges. Spin–orbit coupling and zero-point motion are left out. Charged cells have Kumagai and Oba's correction, and vertical levels that of Gake et al., both in our own code, with the film's dielectric constants from perturbation theory in r²SCAN, at Γ in one to three of its cells.", "known_error": "In our tests, mostly on vacancies, H and main-group guests in oxides and nitrides, a site's thermodynamic level in HSE06 moved by 0.05 eV in VASP at the same structures (root mean square), by 0.2 in a cell four times as large, and by 0.2 with 60% more starts, which moved a mean of six sites by 0.1. Most hardly moved, and a few by 1 eV or more. Those starts moved HSE06's vertical levels by 0.4 eV, and formation energies in both HSE06 and r²SCAN by 0.2, apart from two sites in Si₃N₄. Where we compared them, HSE06's gaps of such cells lay from about 1.5 eV under measured ones (SiO₂ and AlN) to about 1 over (Nb₂O₅), so whether a level near an edge is in a real film's gap isn't settled.", "check_against_measurements": "In HSE06, eleven vertical levels in amorphous oxides were 0.9 eV from measured absorption, photoemission and detrapping energies (root mean square), which misses our bar of 0.6, though an absorption also has the attraction that these leave out. The error in a change was 1.2 eV, against 2.1 for predicting none. HSE06's thermodynamic levels in two silicate glasses failed against redox potentials in melts: under 80% of pairs were in order, and changes were worse than predicting none. A melt compensates each charge and these cells don't, and the errors follow the defect's charge, by about 1 eV for each unit.", "definitions": "A level is the Fermi level at which two relaxed charges are equal in energy, whatever barrier lies between them. A vertical level keeps the atoms of its first charge, and has no attraction between electron and hole. Each method's edges are its own highest filled and lowest empty levels of the same cell with nothing added. They can be tail states, and they and the film's own traps can lie on the miscoordinated atoms that a fast quench leaves. U is the level at which a charge gains an electron less that at which it loses one. It is given only at sites where every carrier is on or beside the defect, and the spin on the Ce changes in both steps with no bond between anions made or broken, so its mean needn't be the difference of the mean levels. A carrier counts as spread if under about half of it lies in a sphere of 15 atoms' volume. So small a cell can't hold a shallow, hydrogen-like state. A state with no unpaired electron is spin-restricted. Each method has its own state of each charge, which is the lowest that it found, except that one with a spread carrier has to be 0.7 eV lower to count, and one with a carrier trapped elsewhere 0.5 eV. Charges that weren't tried can be lower, as the film itself can trap further carriers. A bond is any contact within 0.45 Å of the covalent radii's sum that no third atom bridges at over 80°. Formation energies have the Fermi level at the method's own valence edge, and exchange atoms with fcc Ce and fcc Al. They leave out what the glass itself gained, where undoing the defect shows a gain. If the Ce held all the change, its formal valence would be the charge plus 3. An atom's spin or share is that in its Voronoi cell.", "charges_tried": ["+1", "0", "−1"], "site": "6 of 6", "place_angstrom": [4.38, 8.55, 2.34], "bonds_of_the_Al_that_was_there_in_r2scan": "O at 1.72, O at 1.75, O at 1.78, O at 1.82 Å", "the_host_cells_atoms_by_number_of_bonds_in_r2scan": {"Al": {"4": 23, "5": 18, "6": 3}, "O": {"2": 2, "3": 60, "4": 4}}, "structure_before_relaxing_made_from_the_r2scan_host": {"lattice_angstrom": [[10.379, -0.126, -0.168], [-0.122, 10.994, 0.298], [-0.164, 0.294, 10.325]], "positions_angstrom": {"Al1": [9.37, 5.5, 9.98], "Al2": [4.65, 4.14, 8.92], "Al3": [6.24, 9.67, 0.53], "Al4": [5.31, 1.0, 8.33], "Al5": [2.15, 4.43, 6.67], "Al6": [9.16, 10.41, 7.39], "Al7": [10.15, 7.38, 1.06], "Al8": [6.72, 7.25, 6.27], "Al9": [5.57, 5.66, 3.26], "Al10": [0.75, 8.6, 6.04], "Al11": [1.83, 10.7, 7.97], "Al12": [3.55, 9.36, 9.43], "Al13": [1.16, 7.33, 8.89], "Al14": [2.05, 1.73, 5.33], "Al15": [7.47, 1.43, 6.8], "Al16": [10.28, 11.08, 3.56], "Al17": [8.65, 8.2, 3.78], "Al18": [3.04, 5.98, 4.01], "Al19": [3.95, 3.55, 1.84], "Al20": [4.0, 6.62, 7.93], "Al21": [2.92, 0.42, 2.65], "Al22": [7.67, 2.97, 0.29], "Al23": [0.22, 1.63, 0.87], "Al24": [8.01, 4.48, 5.14], "Al25": [8.55, 0.62, 9.44], "Al26": [1.61, 8.7, 3.57], "Al27": [1.1, 4.72, 2.21], "Al28": [7.91, 8.29, 9.04], "Al29": [9.87, 2.8, 3.22], "Al30": [7.86, 5.78, 2.03], "Al31": [0.35, 6.05, 4.68], "Al32": [7.7, 0.39, 2.15], "Al33": [0.78, 10.07, 10.88], "Al34": [10.03, 5.36, 7.37], "Al35": [4.69, 3.72, 5.64], "Al36": [6.99, 10.04, 4.84], "Al37": [2.98, 2.4, 10.17], "Al38": [3.97, 9.02, 6.15], "Al39": [5.11, 0.81, 4.88], "Al40": [5.52, 6.89, 0.17], "Al41": [7.06, 4.31, 7.69], "Al42": [6.58, 2.65, 3.2], "Al43": [0.52, 2.28, 8.1], "O44": [4.55, 5.19, 4.71], "O45": [7.18, 8.22, 4.81], "O46": [6.41, 8.48, 9.95], "O47": [0.77, 9.97, 4.61], "O48": [6.97, 5.53, 6.29], "O49": [1.69, 1.3, 7.05], "O50": [0.57, 3.09, 1.83], "O51": [8.92, 2.34, 10.09], "O52": [8.6, 4.95, 8.4], "O53": [5.81, 9.51, 2.21], "O54": [10.44, 4.52, 3.46], "O55": [5.61, 1.06, 6.58], "O56": [8.2, 3.13, 3.87], "O57": [7.76, 3.13, 6.46], "O58": [5.17, 9.98, 5.28], "O59": [2.89, 7.78, 8.69], "O60": [2.81, 4.63, 2.67], "O61": [3.76, 3.77, 0.11], "O62": [8.71, 7.18, 10.12], "O63": [7.9, 10.87, 6.22], "O64": [0.64, 3.85, 7.33], "O65": [8.39, 4.48, 0.94], "O66": [7.63, 10.67, 0.83], "O67": [3.2, 5.08, 7.87], "O68": [5.5, 3.97, 2.48], "O69": [1.29, 2.3, 9.73], "O70": [0.74, 8.18, -0.24], "O71": [4.92, 7.58, 6.72], "O72": [1.93, 5.6, 5.42], "O73": [5.42, 2.56, 4.56], "O74": [4.33, 7.06, 3.25], "O75": [9.32, 1.2, 2.35], "O76": [6.41, 3.8, 9.38], "O77": [3.05, 9.62, 2.83], "O78": [6.94, 1.99, 1.59], "O79": [3.31, 0.85, 4.36], "O80": [7.06, 1.18, 8.53], "O81": [4.19, 8.06, 0.6], "O82": [9.46, 1.14, 7.66], "O83": [2.98, 3.16, 5.77], "O84": [8.5, 10.0, 3.59], "O85": [2.47, 8.45, 5.41], "O86": [6.21, 6.28, 1.62], "O87": [0.34, 5.85, 1.19], "O88": [2.14, 10.47, 9.74], "O89": [10.05, 7.63, 4.68], "O90": [1.61, 6.89, 3.4], "O91": [10.93, 8.78, 1.91], "O92": [3.58, 1.74, 1.61], "O93": [5.32, 3.91, 7.24], "O94": [10.02, 11.2, 10.48], "O95": [4.12, 2.17, 8.88], "O96": [3.39, 10.0, 7.56], "O97": [0.5, 5.73, 9.14], "O98": [4.87, 10.58, 9.69], "O99": [1.16, 11.48, 2.37], "O100": [6.63, 0.63, 3.67], "O101": [5.1, 6.08, 9.18], "O102": [7.79, 7.94, 7.4], "O103": [0.53, 7.24, 7.24], "O104": [0.4, 9.88, 7.29], "O105": [7.31, 5.49, 3.72], "O106": [0.53, 1.77, 4.43], "O107": [8.49, 9.93, 8.92], "O108": [8.81, 7.24, 2.33], "O109": [9.52, 5.26, 5.68], "Ce110": [4.38, 8.55, 2.34]}}, "gap_in_hse06_ev": 5.28, "gap_in_r2scan_ev": 4.16, "levels": [{"charges": "+1/0", "above_valence_edge_in_hse06_ev": 2.26, "below_conduction_edge_in_hse06_ev": 3.02, "above_valence_edge_in_r2scan_ev": 1.78}, {"charges": "0/−1", "above_valence_edge_in_hse06_ev": 5.28, "below_conduction_edge_in_hse06_ev": 0.0, "above_valence_edge_in_r2scan_ev": 4.3, "notes_on_hse06": ["Here a carrier lies mainly on the film's atoms beyond the defect's first neighbours at charge −1, in a trap that the film has anyway or that the defect made."]}], "vertical_levels": [{"from_charge": "+1", "to_charge": "0", "above_valence_edge_in_hse06_ev": 3.78, "below_conduction_edge_in_hse06_ev": 1.49}, {"from_charge": "0", "to_charge": "+1", "above_valence_edge_in_hse06_ev": 0.87, "below_conduction_edge_in_hse06_ev": 4.41}], "states_in_hse06": [{"charge": "+1", "unpaired_electrons": 0, "lowest_of_the_charges_tried_at_fermi_levels": "below 2.26 eV", "formation_energy_in_r2scan_ev": -0.87, "correction_included_in_hse06_ev": 0.57, "bonds_of_the_added_Ce": "O at 2.00, O at 2.00, O at 2.14, O at 2.33, O at 2.64, O at 2.87, O at 2.93 Å", "unpaired_electrons_tried_in_either_method": [0], "starts": {"HSE06": 1, "r²SCAN": 7}, "largest_force_ev_per_angstrom": 0.028, "relaxed_positions_of_atoms_that_moved_over_0.15_angstrom": {"Al3": [6.37, 9.79, 0.28], "Al9": [5.56, 5.48, 3.29], "Al18": [2.95, 5.79, 4.04], "O45": [7.05, 8.22, 4.69], "O53": [5.98, 10.04, 2.03], "O58": [5.1, 9.92, 5.13], "O66": [7.79, 10.66, 0.72], "O74": [4.23, 6.76, 3.19], "O81": [4.37, 8.19, 0.59], "O86": [6.21, 6.4, 1.71], "Ce110": [4.82, 8.64, 2.84]}}, {"charge": "0", "unpaired_electrons": 1, "carriers": "on or beside the defect", "lowest_of_the_charges_tried_at_fermi_levels": "above 2.26 eV and below 5.28 eV", "formation_energy_in_r2scan_ev": 0.92, "bonds_of_the_added_Ce": "O at 2.15, O at 2.16, O at 2.22, O at 2.48, O at 2.62, O at 2.88 Å", "atoms_with_most_spin": [{"atom": "Ce110", "spin": 0.99}], "unpaired_electrons_tried_in_either_method": [1], "starts": {"HSE06": 1, "r²SCAN": 9}, "largest_force_ev_per_angstrom": 0.043, "relaxed_positions_of_atoms_that_moved_over_0.15_angstrom": {"Al3": [6.3, 9.73, 0.38], "Al9": [5.52, 5.45, 3.22], "Al18": [2.95, 5.76, 3.96], "Al32": [7.57, 0.29, 2.01], "O50": [0.41, 3.06, 1.83], "O53": [6.04, 10.06, 2.1], "O60": [2.65, 4.37, 2.75], "O66": [7.77, 10.63, 0.67], "O74": [4.14, 6.52, 2.89], "O77": [2.89, 9.73, 2.83], "O81": [4.43, 8.24, 0.57], "Ce110": [4.77, 8.58, 3.01]}}, {"charge": "−1", "unpaired_electrons": 2, "carriers": "some trapped elsewhere in the film", "lowest_of_the_charges_tried_at_fermi_levels": "above 5.28 eV", "formation_energy_in_r2scan_ev": 5.21, "correction_included_in_hse06_ev": -0.08, "bonds_of_the_added_Ce": "O at 2.16, O at 2.16, O at 2.28, O at 2.47, O at 2.61, O at 3.14 Å", "atoms_with_most_spin": [{"atom": "Ce110", "spin": 1.15}, {"atom": "Al21", "spin": 0.38, "from_the_added_atom_angstrom": 3.1, "bonds": "O at 1.76, O at 1.83, O at 1.88, O at 1.98 Å"}], "other_minima": [{"uncorrected_energy_over_this_in_hse06_ev": 0.5, "unpaired_electrons": 2}], "unpaired_electrons_tried_in_either_method": [2], "starts": {"HSE06": 2, "r²SCAN": 13}, "largest_force_ev_per_angstrom": 0.042, "relaxed_positions_of_atoms_that_moved_over_0.15_angstrom": {"Al9": [5.5, 5.49, 3.24], "Al18": [2.96, 5.83, 3.98], "Al26": [1.27, 8.65, 3.44], "Al30": [7.81, 5.65, 2.08], "Al32": [7.6, 0.26, 2.04], "Al33": [0.93, 10.08, 11.14], "O50": [0.41, 3.09, 1.85], "O53": [6.24, 9.82, 2.2], "O60": [2.67, 4.49, 2.7], "O66": [7.74, 10.69, 0.66], "O70": [0.9, 8.16, -0.04], "O74": [4.21, 6.69, 3.07], "O77": [2.44, 9.57, 2.31], "O79": [3.18, 0.83, 4.44], "O81": [4.45, 8.23, 0.57], "O91": [10.44, 8.82, 1.98], "O92": [3.43, 1.81, 1.55], "O99": [1.07, 11.6, 2.47], "O108": [8.75, 7.09, 2.36], "Ce110": [4.49, 8.83, 2.97]}}]}